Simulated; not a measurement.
{"formula": "ScVO2(SeO3)2", "space_group": "P2_1/c", "property": "point defect", "of": {"defect": "Mg on Sc's site"}, "method": {"name": "r²SCAN supercell at one k-point, searched from several starting structures in PBEsol, relaxed in VASP, given its energies by single points in our DFT code, corrected for its size, and set against HSE06's band edges", "program": "VASP 6.6.1 for the supercells' structures, with our DFT code for their energies, our DFT code for the band edges and the permittivity, and pydefect 0.10.1 for the correction", "known_error": "Twenty-four acceptors' levels were 0.26 eV from measured ones on average, and mostly too deep, and localised holes were up to 0.8 eV too deep; formation energies were 0.5 eV off for Schottky and Frenkel pairs, nearly all in halides, and a like calculation of neutral oxygen vacancies was 0.8 eV off. All those tests but the oxygen vacancies' had VASP's energies for the supercells, and not our DFT code's. The cells weren't relaxed again in our DFT code, which would usually change the energies only slightly."}, "notes": ["Charges from +1 to −1 were calculated, in a supercell of 96 atoms whose images lie 9.2 Å apart. There, at one mean-value k-point, away from Γ, VASP relaxed eleven defect structures with PBEsol, and then, with r²SCAN, the best at each charge that the defect held. A relaxation stops, often at its first step in the second functional, once it is predicted to gain under 4 meV more in the first or 8 meV in the second, and that gain is counted. One that runs out of steps may have up to 50 meV left. The size correction (after Kumagai and Oba) uses a static permittivity of 7.0 to 10.4 by axis.", "Only the nearest neighbours are listed, so longer bonds may be left out. In such a compound of V, HSE06's gap may be too wide as well as too narrow, and the levels' depths err with it. The edges' error also passes into the formation energies of charged states, and of those with a shallow or localised carrier.", "The remaining notes are on the crystal's structure and ground state.", "A real form can lie above another if it is made at high pressure or temperature. DFT can also misrank two forms, as r²SCAN puts rutile above anatase, and hcp Co above bcc.", "In our tests on thirteen oxides of pentavalent V, the gap in r²SCAN was from 13% narrower than the measured one to 30% wider, and more often wider."], "caution": "Some of these results are doubtful; see the notes after them.", "structure": {"cell": {"a": 6.621, "b": 15.919, "c": 6.683, "beta": 92.87}, "sites": [["Sc", "4e", 0.0584, 0.1983, 0.3555], ["V", "4e", 0.3314, 0.0166, 0.3152], ["Se", "4e", 0.0417, 0.1049, 0.851], ["Se", "4e", 0.4338, 0.684, 0.9731], ["O", "4e", 0.0247, 0.1766, 0.0361], ["O", "4e", 0.07, 0.1818, 0.6776], ["O", "4e", 0.1205, 0.0688, 0.3676], ["O", "4e", 0.2088, 0.5809, 0.6926], ["O", "4e", 0.2511, 0.6836, 0.1374], ["O", "4e", 0.37, 0.2177, 0.3828], ["O", "4e", 0.4242, 0.0618, 0.1301], ["O", "4e", 0.4956, 0.5723, 0.9694]], "relaxed_in": "r²SCAN", "starting_structure": "a measured one from the Crystallography Open Database"}, "values": {"host_band_gap_eV": 3.96, "stable_charges": [0, -1], "further_charges_may_be_stable": true, "transition_levels": [{"charges": "0/-1", "above_valence_band_eV": 1.06, "below_conduction_band_eV": 2.9, "kind": "hole localised at the defect"}], "formation_energy_with_fermi_level_at_valence_band_top_eV": {"0": 1.74, "-1": 2.8}, "formation_energy_with_fermi_level_in_mid_gap_eV": 0.82, "growth_for_these_energies": {"favours_the_defect": "most", "chemical_potentials_from_elements_at_0_K_eV": {"Mg": -5.75, "Sc": -8.58}, "in_equilibrium_with": ["O₂ gas at 1000 K and 1 bar", "solid ScV₃O₉ from Alexandria", "solid V₂O₃(SeO₃)₂ from the Materials Project", "solid MgSe₂O₅ from the Materials Project"]}, "unpaired_electrons": {"0": 1, "-1": 0}}, "ground_state": {"method": "r²SCAN", "program": "our DFT code", "energy_above_hull_meV_per_atom": 7, "magnetic_order": "none"}, "notes_on_the_results": {"notes": ["Aligned by the mean electrostatic potential, HSE06's valence-band top lies 0.57 eV below r²SCAN's, and its conduction-band bottom 0.64 eV above r²SCAN's, whose gap is 2.75 eV with the supercell's settings. Unless it is said below, a deep level stays put while those edges move, so its depth changes by that edge's shift.", "The formation energies and levels are from single points in our DFT code with r²SCAN, at the same k-point, on the structures that VASP relaxed: the perfect cell's and the defect's at charges of +1, 0 and −1, and also as the trapped hole distorts it. The elements' energies are our DFT code's too, as the chemical potentials are. The structures, the spins, the orbitals that decide which states count and the relaxation that follows a capture are VASP's. So are r²SCAN's own gap and band edges above, and the energy by which the perfect crystal traps a carrier, which therefore compares only roughly with the energies here.", "At the level (0/−1) the hole is localised on and around one O (one with 1 Mg and 1 Se neighbours). Its energy is taken from the orbital that it empties, in the distorted cell with that orbital filled, since r²SCAN would spread it out, and moves with the valence-band top from r²SCAN to HSE06. In our tests holes that spread this far over their neighbours came out 0.2 to 0.3 eV too deep in a cell of the usual size. It isn't known whether the defect can turn positive, since no starting structure put a second hole into the first one's distortion.", "At a charge of −1, it has 6 O at 2.05 to 2.25 Å, where Sc had 7 O at 2.07 to 2.34 Å (of which 1 O is now 2.59 Å away). At a charge of 0 the defect has the localised hole. 30% of its orbital is on one O, with 23% on one Se and 31% in all on two more O nearby. The first O's bond to Se, of 1.65 Å, hardly changes, and its bond to Mg, of 2.07 Å, lengthens by 0.06 Å.", "The following capture's numbers are only for information, and aren't settled, since the carrier is loosely trapped, and in GaN such a one's emission came out 0.8 eV too low. At a charge of 0 the defect can capture an electron from the conduction-band bottom, which frees 2.90 eV. The atoms then move, by 2.5 amu^½ Å in mass-weighted distance, and give 0.84 eV to phonons, so the emission peaks at 2.06 eV. Of that relaxation, 0.24 eV is the correction for the cell's size, mostly for the ions' polarisation beyond it. The motion and its forces are only those within the cell. By the forces that set off that motion, the phonons' mean energy is 69 meV, and so the Huang–Rhys factor is 12. That makes the band 0.57 eV wide at half its height in the cold, and 0.61 eV at 300 K. The two states' parabolas cross 1.3 eV up, which is the classical barrier to capture without light. Any error in HSE06's gap passes into these energies.", "By this method a hole also traps itself in the perfect crystal, by 0.47 eV, so no more than the rest of its depth binds it to the defect.", "O₂ is taken as no richer than at 1000 K and 1 bar, and all else is at 0 K. With the Fermi level less than 1.16 eV below the conduction-band bottom its energy is below zero, so it would form until it had pushed the Fermi level back.", "The remaining notes are on the crystal's structure and ground state.", "The crystal lies 7 meV per atom above another structure of this formula, a measured one (COD 4336278) in space group P2_1/c too but with its atoms arranged differently."]}, "run_times": {"this_property": ["Our DFT code, r²SCAN single point (48 atoms, 16 k-points): 14 s on 16 vCPUs (AMD EPYC).", "Our DFT code, HSE06 single point with band energies (48 atoms, 16 k-points, bands at 1 k-point): 7.8 min on 32 vCPUs (AMD EPYC).", "Our DFT code, r²SCAN single point with band energies (48 atoms, 30 k-points, bands at 4 k-points): 20 s on 16 vCPUs (AMD EPYC).", "Our DFT code, r²SCAN DFPT Γ-point phonons, permittivity and Born charges with their ground state (48 atoms, 24 k-points, further k-points of its own for the field's response): 5.2 min on 16 vCPUs (AMD EPYC).", "pydefect, finite-size charge corrections, 22 runs: 2 to 7 s each on 4 vCPUs, summing to 83 s.", "Our DFT code, r²SCAN single point, 5 runs (96 atoms, 1 k-point): from 72 s to 3.9 min (spin-polarised) on 4 vCPUs (Intel Xeon), summing to 9.9 min.", "Our DFT code, r²SCAN single point with band energies (48 atoms, 30 k-points, bands at 12 k-points): 1.8 min on 4 vCPUs (Intel Xeon).", "Its runs, timed or not, include those on the perfect crystal, and any on an element, but not those behind its hull of competing phases."]}}